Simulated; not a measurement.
{"material": "amorphous SiO₂/largely crystalline HfO₂ with an oxide layer of 50% Ga and 50% Tc", "family": "dipole layers between amorphous silica and largely crystalline hafnia", "design": {"dopant": "Ga", "codopant": "Tc", "share": 50}, "added_cations_1e14_per_cm2": {"Ga": 3.63, "Tc": 3.63}, "method": "Learned potentials made this structure. NEP89 quenched the two films, and PET-MAD relaxed them, and then, with every mass set to 25 u, melted the middle of the stack at 5000 K, held it at 3200 K for 4.5 ps, cooled it to 1400 K in 9 ps and then to 100 K, and relaxed it. r²SCAN at 500 eV (PAW, Γ point, dipole correction) then relaxed it for up to 12 steps, towards 0.12 eV/Å. Atoms tagged 0 stayed where the potentials put them, and those tagged 2 moved as one body. The undoped stacks' and crystalline oxides' values were calculated beforehand in the DFT code, with the same PAW files. A threshold shift is the vacuum step of a blank, which is the same stack with a layer of HfO₂, less this stack's. In trials with Tc alone, no chain of bonds joined the silica to the hafnia in 8 of 11 cells. The shift of such a cell is that of two separate faces with the oxide between them, and not of a bonded gate stack.", "check_against_measurements": "This method missed its check: for six elements, differences between mean shifts were 0.32 V off, where 0.25 was allowed and predicting no change gives 0.44. That supports a large change's direction, and not its size. The other quantities are unchecked. No measured shift was compared for Ga. No measured shift was compared for Tc.", "limits": "There is no silicon channel, gate metal or fixed charge, and the layer was put at the interface by hand. The potentials have no explicit long-range electrostatics. PET-MAD's energies favour large dipoles more than r²SCAN's do, so it probably exaggerates differences between layers. The slab's free faces can set its gap. The melt's height is fixed by an assumed volume for each oxide, which the added thickness mostly repeats.", "note": "This is one small glass. Its step scatters from glass to glass by 0.6 to 1.2 V, depending on the layer, so only the mean of many is a prediction. A state's shares are as the DFT code divides it among the atoms, and another division would give other shares.", "zero_of_the_shifts": "The blank only adds HfO₂ to HfO₂, which should shift nothing, yet its vacuum step lies 0.26 ± 0.05 V from that of the stack with no layer, for an unknown cause. So the zero of these shifts is unsure by about that much, and those from the blank were mostly more negative than the measured ones. This layer's mean shift is negative from the blank and positive from the stack with no layer, so the calculation doesn't show which way it moves a threshold.", "threshold_shift_of_all_cells_V": {"mean": -0.066, "standard_error": 0.079, "cells": 108, "mean_from_the_stack_with_no_layer": 0.228}, "r2SCAN": {"vacuum_step_hafnia_less_silica_eV": -1.83, "slab_gap_eV": 1.015, "highest_filled_state_shares": {"Si": 0.03, "O": 0.96, "Hf": 0.0, "Ga": 0.01, "Tc": 0.0}, "lowest_empty_state_shares": {"Si": 0.0, "O": 0.47, "Hf": 0.02, "Ga": 0.01, "Tc": 0.49}, "threshold_shift_V": -0.002, "largest_force_left_eV_per_angstrom": 0.117, "dopants": {"Ga": {"effective_coordination_number": 3.97, "oxygen_bond_angstrom": 1.88, "share_of_its_oxygens_on_Si": 0.67, "share_of_its_oxygens_on_Hf": 0.13}, "Tc": {"effective_coordination_number": 3.95, "oxygen_bond_angstrom": 1.73, "share_of_its_oxygens_on_Si": 0.12, "share_of_its_oxygens_on_Hf": 0.29}}, "Si_O_Si_bridges": 42, "oxygens_on_one_Si": 12, "O_O_bonds": 0}, "structure_from_the_learned_potentials": {"cell_angstrom": [10.5, 10.5, 31.0], "elements": "Si O O O O Si O Si O O O O O O O O Si O O O O Si Si O Si Si Si Si O O O O O O O O O Si O O O Si Si O O O Si O Si Si Si Si O O Si O O O O O O O Si Si O O Si Si O Si O O Hf O O O Hf O O Hf O Hf Hf Hf O O O Hf Hf Hf O O O O O O O O O O O Hf O Hf Hf O O O Hf Hf O Hf O Hf O O O O O Hf Hf O O O O O Hf O O O O Hf Hf O Hf O O O O O O O Hf Hf O Ga O O O O O O O O O O Tc O O O O Ga O Ga Ga Tc O O Tc Tc O O", "tags": "1111100110011010000000000111011101111111110010011001101101101011000000012121111111212112121212121221222211211111112122222122211122122111222212221111111111111111111111111111", "positions_angstrom": [[2.113, 9.474, 11.61], [8.373, 3.198, 15.593], [9.058, 9.581, 18.022], [2.576, 5.845, 17.992], [4.291, 0.77, 10.357], [8.188, 0.898, 7.088], [1.486, 5.811, 5.439], [4.281, 2.223, 11.101], [1.87, 5.566, 9.893], [5.612, 6.841, 7.436], [10.018, 4.666, 8.698], [9.194, 3.6, 11.214], [9.948, 1.182, 16.736], [2.063, 1.444, 8.059], [8.524, 9.345, 10.795], [3.98, 1.221, 6.11], [5.26, 0.381, 6.681], [0.76, 6.857, 7.754], [5.217, 0.581, 8.282], [10.128, 4.132, 6.192], [8.543, 2.496, 7.415], [6.962, 6.324, 8.234], [1.515, 7.2, 6.348], [6.756, 0.891, 6.276], [4.861, 9.972, 9.39], [2.813, 4.955, 11.091], [10.085, 2.235, 11.259], [7.322, 9.75, 14.722], [9.312, 0.175, 6.114], [6.337, 5.393, 9.395], [9.838, 6.104, 11.624], [1.925, 5.542, 12.343], [3.102, 7.544, 6.562], [8.35, 9.72, 13.452], [6.564, 0.405, 11.959], [3.993, 1.617, 12.656], [6.174, 9.273, 9.951], [8.254, 4.775, 15.15], [1.687, 10.288, 10.213], [10.481, 1.715, 9.726], [7.149, 5.202, 11.743], [8.345, 1.819, 16.479], [1.259, 4.335, 6.152], [4.125, 8.691, 8.697], [4.382, 5.474, 11.165], [7.865, 5.227, 7.369], [2.407, 1.551, 6.429], [0.304, 7.161, 13.796], [0.73, 6.707, 12.31], [0.943, 5.465, 8.576], [9.067, 4.085, 7.447], [7.693, 9.169, 9.414], [0.839, 2.521, 12.217], [0.387, 9.993, 7.978], [8.092, 10.407, 11.99], [9.071, 4.803, 19.675], [1.448, 0.438, 5.733], [9.116, 1.129, 11.894], [5.601, 3.173, 10.872], [7.754, 7.709, 8.667], [8.797, 4.814, 13.635], [8.077, 10.421, 8.433], [8.748, 4.933, 12.013], [5.857, 4.808, 10.82], [0.643, 8.482, 5.796], [5.111, 9.277, 6.357], [0.287, 9.986, 6.355], [4.492, 8.036, 7.24], [2.027, 2.975, 5.695], [0.948, 0.635, 8.979], [1.867, 4.512, 7.656], [3.038, 3.314, 10.909], [8.439, 9.528, 24.022], [6.503, 4.181, 19.951], [4.558, 9.521, 25.509], [0.748, 2.523, 21.74], [9.992, 0.74, 21.359], [7.859, 8.24, 15.347], [10.266, 3.984, 17.443], [2.336, 5.832, 20.122], [7.772, 6.026, 17.99], [4.725, 7.714, 21.378], [0.604, 0.766, 25.119], [2.231, 9.674, 20.151], [7.324, 0.779, 23.739], [8.66, 5.968, 21.898], [1.15, 9.234, 18.314], [5.856, 0.774, 25.133], [7.306, 6.039, 20.239], [3.196, 6.012, 24.028], [0.671, 9.342, 21.314], [1.749, 9.514, 25.547], [5.912, 5.975, 21.736], [4.558, 6.015, 25.51], [3.398, 5.988, 21.86], [1.75, 6.011, 25.547], [4.016, 4.121, 16.309], [7.003, 6.027, 25.561], [1.753, 2.512, 25.546], [0.665, 6.269, 21.223], [4.608, 4.271, 23.545], [0.606, 7.764, 25.124], [4.604, 0.769, 23.547], [0.605, 4.264, 25.123], [2.2, 2.5, 20.262], [4.413, 1.378, 16.415], [4.561, 2.523, 25.502], [6.008, 2.338, 21.569], [7.348, 2.213, 19.901], [9.813, 7.829, 21.495], [1.081, 4.188, 19.913], [4.889, 0.656, 21.365], [3.613, 4.191, 19.977], [10.157, 4.264, 21.409], [9.851, 0.778, 23.536], [3.471, 2.483, 21.894], [9.856, 7.773, 23.54], [4.608, 7.764, 23.55], [9.808, 9.528, 25.494], [5.855, 4.274, 25.135], [8.441, 6.027, 24.028], [3.423, 9.534, 21.878], [7.326, 7.776, 23.742], [7.004, 2.525, 25.555], [7.001, 9.525, 25.552], [3.103, 7.798, 19.96], [4.985, 4.13, 21.44], [5.933, 9.394, 21.354], [2.077, 0.764, 23.731], [9.81, 6.022, 25.501], [8.509, 7.818, 19.994], [8.439, 2.528, 24.024], [3.194, 9.515, 24.03], [8.782, 9.551, 22.022], [7.104, 9.316, 19.479], [6.075, 0.682, 19.599], [9.853, 4.276, 23.539], [2.082, 7.762, 23.738], [7.326, 4.281, 23.744], [2.078, 4.263, 23.733], [0.932, 0.88, 19.848], [9.812, 2.524, 25.496], [5.857, 7.771, 25.137], [3.194, 2.516, 24.025], [1.66, 10.341, 12.913], [9.537, 7.478, 14.958], [8.572, 0.548, 19.99], [3.454, 0.764, 19.913], [5.764, 9.713, 14.3], [8.74, 2.652, 21.554], [1.334, 8.028, 11.562], [2.348, 2.588, 17.882], [5.952, 7.486, 19.759], [4.986, 6.754, 16.899], [7.76, 2.218, 17.908], [2.768, 6.324, 15.267], [9.536, 5.397, 17.978], [2.238, 2.355, 14.842], [6.92, 5.593, 15.474], [0.133, 6.639, 18.259], [9.389, 5.821, 15.928], [6.846, 7.134, 16.668], [1.943, 0.269, 16.54], [2.091, 1.584, 13.089], [4.989, 10.3, 12.691], [3.605, 5.742, 16.592], [7.673, 0.558, 15.675], [6.736, 8.734, 17.655], [10.49, 9.974, 17.233], [2.79, 1.761, 16.428], [3.746, 9.243, 11.79], [10.475, 8.92, 15.86]]}, "structure_after_r2SCAN": {"cell_angstrom": [10.5, 10.5, 31.0], "elements": "Si O O O O Si O Si O O O O O O O O Si O O O O Si Si O Si Si Si Si O O O O O O O O O Si O O O Si Si O O O Si O Si Si Si Si O O Si O O O O O O O Si Si O O Si Si O Si O O Hf O O O Hf O O Hf O Hf Hf Hf O O O Hf Hf Hf O O O O O O O O O O O Hf O Hf Hf O O O Hf Hf O Hf O Hf O O O O O Hf Hf O O O O O Hf O O O O Hf Hf O Hf O O O O O O O Hf Hf O Ga O O O O O O O O O O Tc O O O O Ga O Ga Ga Tc O O Tc Tc O O", "tags": "1111100110011010000000000111011101111111110010011001101101101011000000012121111111212112121212121221222211211111112122222122211122122111222212221111111111111111111111111111", "positions_angstrom": [[2.045, 9.381, 11.573], [8.22, 2.81, 15.527], [8.995, 8.953, 18.057], [2.377, 5.201, 17.817], [4.291, 0.734, 10.371], [8.188, 0.898, 7.088], [1.486, 5.811, 5.439], [4.266, 2.193, 11.106], [1.875, 5.557, 9.888], [5.612, 6.841, 7.436], [10.018, 4.666, 8.698], [9.083, 3.464, 11.112], [9.721, 0.748, 16.772], [2.063, 1.444, 8.059], [8.523, 9.31, 10.774], [3.98, 1.221, 6.11], [5.26, 0.381, 6.681], [0.76, 6.857, 7.754], [5.217, 0.581, 8.282], [10.128, 4.132, 6.192], [8.543, 2.496, 7.415], [6.962, 6.324, 8.234], [1.515, 7.2, 6.348], [6.756, 0.891, 6.276], [4.861, 9.972, 9.39], [2.801, 4.913, 11.071], [10.021, 2.14, 11.244], [7.17, 9.404, 14.596], [9.312, 0.175, 6.114], [6.342, 5.394, 9.406], [9.801, 5.949, 11.633], [1.908, 5.46, 12.329], [3.102, 7.544, 6.562], [8.269, 9.467, 13.39], [6.555, 0.364, 12.005], [3.952, 1.561, 12.638], [6.176, 9.276, 9.954], [8.136, 4.38, 15.028], [1.654, 10.244, 10.201], [10.429, 1.653, 9.719], [7.119, 5.136, 11.761], [8.164, 1.41, 16.409], [1.259, 4.335, 6.152], [4.125, 8.691, 8.697], [4.367, 5.431, 11.157], [7.865, 5.227, 7.369], [2.407, 1.551, 6.429], [0.222, 6.916, 13.831], [0.682, 6.581, 12.316], [0.943, 5.465, 8.576], [9.067, 4.085, 7.447], [7.691, 9.168, 9.398], [0.786, 2.492, 12.17], [0.387, 9.993, 7.978], [8.071, 10.313, 12.002], [8.688, 4.131, 19.475], [1.448, 0.438, 5.733], [9.127, 1.02, 11.978], [5.582, 3.141, 10.861], [7.754, 7.709, 8.667], [8.787, 4.462, 13.565], [8.077, 10.421, 8.433], [8.704, 4.776, 11.967], [5.839, 4.776, 10.807], [0.643, 8.482, 5.796], [5.111, 9.277, 6.357], [0.287, 9.986, 6.355], [4.492, 8.036, 7.24], [2.027, 2.975, 5.695], [0.948, 0.635, 8.979], [1.867, 4.512, 7.656], [3.021, 3.271, 10.892], [7.998, 8.74, 23.815], [6.059, 3.463, 19.753], [4.117, 8.733, 25.301], [0.306, 1.664, 21.471], [9.56, -0.062, 21.12], [7.62, 7.85, 15.167], [10.038, 3.547, 17.304], [1.901, 5.068, 19.906], [7.461, 5.41, 17.785], [4.28, 6.964, 21.188], [0.163, -0.022, 24.912], [1.83, 8.885, 19.906], [6.882, -0.009, 23.532], [8.226, 5.188, 21.696], [1.127, 8.583, 17.947], [5.414, -0.014, 24.926], [6.853, 5.311, 20.052], [2.755, 5.224, 23.821], [0.215, 8.582, 20.999], [1.308, 8.726, 25.34], [5.483, 5.239, 21.55], [4.117, 5.228, 25.303], [2.972, 5.2, 21.647], [1.309, 5.223, 25.34], [4.055, 3.572, 16.306], [6.562, 5.24, 25.354], [1.312, 1.725, 25.339], [0.247, 5.468, 21.08], [4.167, 3.484, 23.338], [0.165, 6.977, 24.917], [4.163, -0.019, 23.34], [0.164, 3.476, 24.916], [1.776, 1.73, 20.016], [4.219, 0.821, 16.276], [4.12, 1.736, 25.295], [5.567, 1.613, 21.402], [6.901, 1.508, 19.735], [9.401, 7.035, 21.296], [0.651, 3.418, 19.737], [4.437, -0.071, 21.18], [3.171, 3.427, 19.784], [9.74, 3.477, 21.226], [9.41, -0.01, 23.328], [3.026, 1.708, 21.678], [9.414, 6.985, 23.333], [4.167, 6.976, 23.343], [9.367, 8.74, 25.286], [5.414, 3.486, 24.928], [8.0, 5.24, 23.821], [2.979, 8.77, 21.67], [6.885, 6.988, 23.535], [6.563, 1.737, 25.348], [6.56, 8.737, 25.345], [2.676, 7.026, 19.79], [4.535, 3.395, 21.249], [5.486, 8.658, 21.201], [1.636, -0.024, 23.524], [9.368, 5.234, 25.294], [8.073, 7.058, 19.83], [7.998, 1.74, 23.817], [2.753, 8.727, 23.822], [8.349, 8.771, 21.797], [6.695, 8.614, 19.409], [5.634, -0.028, 19.426], [9.412, 3.488, 23.332], [1.641, 6.975, 23.531], [6.885, 3.493, 23.537], [1.637, 3.476, 23.526], [0.436, 0.102, 19.43], [9.37, 1.736, 25.288], [5.416, 6.983, 24.93], [2.753, 1.728, 23.818], [1.614, 10.261, 12.872], [9.337, 7.16, 14.878], [8.103, -0.198, 19.792], [3.002, 0.002, 19.713], [5.631, 9.415, 14.142], [8.302, 1.904, 21.333], [1.237, 7.942, 11.596], [2.101, 1.989, 17.753], [5.508, 6.763, 19.564], [4.653, 6.346, 16.487], [7.51, 1.758, 17.819], [2.443, 5.396, 15.066], [9.229, 4.883, 17.895], [2.13, 2.093, 14.802], [6.758, 5.171, 15.24], [-0.125, 6.032, 18.416], [9.196, 5.463, 15.881], [6.56, 6.646, 16.43], [1.722, -0.216, 16.235], [2.039, 1.502, 12.977], [4.938, 10.19, 12.592], [3.4, 5.127, 16.405], [7.498, 0.162, 15.608], [6.522, 8.112, 17.542], [10.313, 9.545, 17.239], [2.605, 1.243, 16.278], [3.678, 9.159, 11.708], [10.132, 8.712, 15.731]]}, "run_times": ["melt and quench of 2 cells with the learned potential PET-MAD, 64 runs (172 atoms): 3,094 to 6,171 s each on 4 vCPUs (AMD EPYC, Intel Xeon).", "r²SCAN relaxation, 128 runs (172 atoms): 133 to 1,219 s each on 16 vCPUs (AMD EPYC, Intel Xeon).", "HSE06 single point, 4 runs (172 atoms): 680 to 1,584 s each on 16 vCPUs (AMD EPYC, Intel Xeon)."]}